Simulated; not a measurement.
{"formula": "NaCeSiS4", "space_group": "P2_1/m", "property": "orbital make-up of the electronic states", "method": {"name": "r²SCAN, with Löwdin's projections of the states", "program": "our DFT code", "known_error": "In our tests on 61 crystals, our DFT code and VASP agreed within 0.05 eV on a centre and 1 point on a share nine times in ten, but another choice of orbitals often changes a share by 10 to 60% of itself, and typically moves a centre by 0.1 eV, or by 0.3 for an early metal's d and 0.7 for a metal's p."}, "notes": ["Our DFT code projects the states on free atoms' orbitals, made orthogonal by Löwdin's method, and our own script averages over energy, so counts and shares are approximate.", "A shell's centre is the mean energy of the middle 80% of its filled states, over all its element's atoms, and its marks are the means around their 10% and 90% points. Its count includes its share of the bonds, so a formally empty shell has one too.", "Energies are from the valence-band top, and states are counted down to −12 eV, or −17 for Ce 5d, Si 3p and S 3p. A shell may have gaps between its marks, so its centre is a mean and needn't be a level. Weight in a distant band can pull a mark far out, and the centre too.", "The shares of the highest filled and the lowest empty state are means over any states that are degenerate with them. Those within 0.3 eV can differ, since a flatter band nearby can outweigh that state.", "The rest of the states lies in shells that aren't named, such as most elements' outer s, or in no orbital, as between the atoms. Most metals' empty p shells aren't projected on, so their neighbours' counts and shares take in part of that weight.", "The d shell of Ce is wide enough to take in part of the neighbours' states, so its weight in the filled states can be too high.", "These states are calculated without spin–orbit coupling, which would split Ce 4f.", "The remaining notes are on the crystal's structure and ground state.", "r²SCAN leaves the 4f electron of trivalent Ce at the Fermi level, which can make an insulator a metal. A partly filled 4f shell has several states in r²SCAN, and a calculation can end in one that is up to 0.1 eV per atom above the lowest.", "r²SCAN can choose the wrong magnetic order, or give one to a crystal that really has none."], "caution": "The crystal's structure or ground state is in some doubt; see the notes after the results.", "structure": {"cell": {"a": 6.543, "b": 6.549, "c": 8.018, "beta": 105.44}, "sites": [["Na", "2e", 0.2527, 0.25, 0.0589], ["Ce", "2e", 0.2317, 0.25, 0.5559], ["Si", "2e", 0.7737, 0.25, 0.6985], ["S", "2e", 0.5704, 0.25, 0.8606], ["S", "2e", 0.6061, 0.25, 0.4305], ["S", "4f", 0.0139, 0.001, 0.2563]], "relaxed_in": "r²SCAN", "starting_structure": "a calculated one from the Alexandria database"}, "values": {"filled_shells": {"Ce 5d": {"electrons_per_atom": 1.7, "centre_eV": null, "lower_mark_eV": null, "upper_mark_eV": -2.1}, "Ce 4f": {"electrons_per_atom": 1.2, "centre_eV": -0.26, "lower_mark_eV": -2.3, "upper_mark_eV": 0.0}, "Si 3p": {"electrons_per_atom": 2.2, "centre_eV": null, "lower_mark_eV": null, "upper_mark_eV": -4.3}, "S 3p": {"electrons_per_atom": 4.7, "centre_eV": -3.19, "lower_mark_eV": -5.7, "upper_mark_eV": -1.8}}, "shares_within_0.3_eV_of_the_valence_band_top_percent": {"Ce 4f": 98, "S 3p": 2}, "shares_within_0.3_eV_of_the_conduction_band_bottom_percent": {"Ce 4f": 96, "S 3p": 2, "Ce 5d": 1, "the rest": 1}, "shares_of_the_highest_filled_state_percent": {"Ce 4f": 97, "S 3p": 2}, "shares_of_the_lowest_empty_state_percent": {"Ce 4f": 97, "Ce 5d": 1, "the rest": 1}}, "ground_state": {"method": "r²SCAN", "program": "our DFT code", "energy_above_hull_meV_per_atom": 0, "magnetic_order": "antiferromagnetic"}, "notes_on_the_results": {"notes": ["Part of Ce 5d lies far down, among the s bands, which pull its lower mark down to −12.8 eV, and can pull its centre too, which comes out at −4.38 eV, so neither is given as a value.", "Part of Si 3p lies far down, among the s bands, which pull its lower mark down to −13.3 eV, and can pull its centre too, which comes out at −7.75 eV, so neither is given as a value.", "The remaining notes are on the crystal's structure and ground state.", "Beside the open 4f shell of trivalent Ce, the gap in r²SCAN usually opens at the 4f levels, and one of this size was typically a third of HSE06's in our tests."]}, "run_times": {"this_property": ["Our DFT code, r²SCAN single point with density of states (28 atoms, 45 k-points, 324-point k-mesh for the density of states, spin-polarised): 5.3 min on 16 vCPUs (AMD EPYC)."]}}